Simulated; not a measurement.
{"formula": "Na2CuNbS4", "space_group": "P-42m", "property": "relaxed structure and formation energy", "method": {"name": "r²SCAN+rVV10", "program": "dft"}, "notes": ["A learned potential took the relaxation's first steps, and DFT finished it. No distortion of lower symmetry was looked for, except any that an order of spins or orbitals brings, so the crystal may be unstable against one.", "The hull is built from a list of measured and predicted phases of these elements, in the same method. Most of those were relaxed by a learned potential and then loosely by DFT, which in a few left the potential's cell as it was.", "In our tests the cohesive energies of 22 transition metals missed by 0.4 eV per atom on average, and a compound carries its elements' errors in proportion.", "The formation energy is relative to bcc Na, fcc Cu, bcc Nb and orthorhombic S₈.", "Our list of phases has no other structure of this formula, so none was compared.", "r²SCAN+rVV10 puts Cu's and Ag's filled d levels too high, so such a compound's gap is typically 0.6 to 1.1 eV too narrow, and can close."], "values": {"formation_energy_eV_per_atom": -1.029, "energy_above_hull_meV_per_atom": 76, "cohesive_energy_eV_per_atom": 4.21, "band_gap_eV": 2.17, "gap_is_direct": false, "least_direct_gap_eV": 2.37, "density_g_per_cm3": 2.15, "volume_Å3_per_atom": 31.9, "magnetic_order": "none", "dimensions_of_bonding": 3, "is_polar": false, "nearest_neighbours_Å": {"Nb–S": 2.3, "Cu–S": 2.32, "Na–S": 2.82}, "neighbours": {"Na": "4 S at 2.82 Å [NaS₄, with angles of 84, 122 and 125°]", "Cu": "4 S at 2.32 Å and 2 Nb at 2.75 Å [CuS₄ tetrahedron]", "Nb": "4 S at 2.30 Å and 2 Cu at 2.75 Å [NbS₄ tetrahedron]", "S": "1 Nb at 2.30 Å, 1 Cu at 2.32 Å (Nb–S–Cu 73°) and 2 Na at 2.82 Å"}, "shortest_distances_of_other_pairs_Å": {"Na–Nb": 3.4}, "lowest_mixture_of_other_formulas": [{"formula": "Na3NbS4", "space_group": "Fdd2", "share_of_atoms": 0.667, "formation_energy_eV_per_atom": -1.312, "structure_is_from": "the Materials Project"}, {"formula": "Cu3NbS4", "space_group": "P-43m", "share_of_atoms": 0.333, "formation_energy_eV_per_atom": -0.69, "structure_is_from": "the Materials Project"}], "energy_above_that_mixture_meV_per_atom": 76}, "structure": {"cell": {"a": 6.809, "c": 5.504}, "sites": [["Na", "2e", 0.5, 0, 0], ["Cu", "1b", 0.5, 0.5, 0.5], ["Nb", "1d", 0.5, 0.5, 0], ["S", "4n", 0.3078, 0.3078, 0.2472]], "relaxed_in": "r²SCAN+rVV10", "before_relaxation": {"source": "a calculated one from the Open Quantum Materials Database", "space_group": "P-42m", "cell": {"a": 6.77, "c": 5.54}, "sites": [["Na", "2e", 0.5, 0, 0], ["Cu", "1b", 0.5, 0.5, 0.5], ["Nb", "1d", 0.5, 0.5, 0], ["S", "4n", 0.3047, 0.3047, 0.2467]]}}, "notes_on_the_results": {"notes": ["Through its 4 S, Na shares edges with 2 Nb, and corners with 4 Na (Na–S–Na 117°) and 4 Cu. Through its 4 S, Cu shares edges with 2 Nb, and corners with 8 Na. Through its 4 S, Nb shares edges with 4 Na and 2 Cu.", "No moments survive from a start with parallel spins.", "The band gap is indirect, from R to Γ. The least direct gap lies at Z."], "on_the_method": {"known_error": "On compounds with a large volume per atom in our tests, it missed measured formation enthalpies by 0.06 eV per atom and volumes by 1.7% on average. Its competing phases and elements may have used any of our builds. Put on one zero, their energies agreed within 0.13 meV per atom in nine of ten, but about one magnetic run in fifty ended in another state."}}, "run_times": {"relaxation_and_ground_state": ["The learned potential PET-MAD, first guess at the structure, which DFT may not use (8 atoms): 10 s on 4 vCPUs (Intel Xeon).", "r²SCAN+rVV10 single point, 2 runs (8 atoms): 12 s (144 k-points) and 21 s (36 k-points, spin-polarised) on 4 vCPUs (Intel Xeon).", "r²SCAN+rVV10 relaxation (8 atoms, 36 k-points, 4 steps): 10 s on 4 vCPUs (Intel Xeon).", "r²SCAN+rVV10 single point with band energies, 3 runs (8 atoms, 36 k-points): from 8 s (bands at 8 k-points) to 16 s (bands at 49 k-points) on 4 vCPUs (Intel Xeon), summing to 36 s.", "Together these used 5.9 vCPU-minutes."]}}